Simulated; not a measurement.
{"formula": "La2Au4InSn3", "space_group": "P-4m2", "property": "orbital make-up of the electronic states", "method": {"name": "r²SCAN, with Löwdin's projections of the states", "program": "our DFT code", "known_error": "In our tests on 61 crystals, our DFT code and VASP agreed within 0.05 eV on a centre and 1 point on a share nine times in ten, but another choice of orbitals often changes a share by 10 to 60% of itself, and typically moves a centre by 0.1 eV, or by 0.3 for an early metal's d and 0.7 for a metal's p."}, "notes": ["Our DFT code projects the states on free atoms' orbitals, made orthogonal by Löwdin's method, and our own script averages over energy, so counts and shares are approximate.", "A shell's centre is the mean energy of the middle 80% of its filled states, over all its element's atoms, and its marks are the means around their 10% and 90% points. Its count includes its share of the bonds, so a formally empty shell has one too.", "Energies are from the Fermi level, and states are counted down to −12 eV, or −17 for La 5d, In 5s, In 5p, Sn 5s and Sn 5p. A shell may have gaps between its marks, so its centre is a mean and needn't be a level. Weight in a distant band can pull a mark far out, and the centre too.", "Densities of states are of both spins, and are converged to about 5%, except beside narrow peaks and in dips. Those at the Fermi level are averaged over about 0.1 eV, so beside a steep edge they take in its tail.", "The rest of the states lies in shells that aren't named, such as most elements' outer s, or in no orbital, as between the atoms. Most metals' empty p shells aren't projected on, so their neighbours' counts and shares take in part of that weight.", "The d shell of La is wide enough to take in part of the neighbours' states, so its weight in the filled states and at the Fermi level can be too high.", "The f shell of La is empty in the free atom, so its count is mixed in from other states, and its weight in the filled states and at the Fermi level depends much on the projection.", "These states are calculated without spin–orbit coupling, which would split Au 5d, In 5p and Sn 5p."], "values": {"filled_shells": {"La 5d": {"electrons_per_atom": 2.1, "centre_eV": -2.33, "lower_mark_eV": -7.0, "upper_mark_eV": -0.4}, "La 4f": {"electrons_per_atom": 0.2, "centre_eV": -1.6, "lower_mark_eV": -5.3, "upper_mark_eV": -0.2}, "Au 5d": {"electrons_per_atom": 9.6, "centre_eV": -5.18, "lower_mark_eV": -6.2, "upper_mark_eV": -3.8}, "In 5s": {"electrons_per_atom": 1.3, "centre_eV": -5.81, "lower_mark_eV": -9.1, "upper_mark_eV": -1.6}, "In 5p": {"electrons_per_atom": 2.2, "centre_eV": -3.37, "lower_mark_eV": -8.1, "upper_mark_eV": -0.6}, "Sn 5s": {"electrons_per_atom": 1.5, "centre_eV": -7.83, "lower_mark_eV": -9.8, "upper_mark_eV": -2.5}, "Sn 5p": {"electrons_per_atom": 2.9, "centre_eV": -3.27, "lower_mark_eV": -6.4, "upper_mark_eV": -0.7}}, "states_at_the_fermi_level_per_eV_per_atom": 0.35, "mean_states_per_eV_per_atom_in_ranges_from_the_fermi_level": {"−1.5 to 0 eV": 0.48, "−0.3 to 0 eV": 0.35, "0 to 0.3 eV": 0.4, "0 to 1.5 eV": 0.59}, "shares_at_the_fermi_level_percent": {"La 5d": 33, "Sn 5p": 27, "Au 5d": 9, "In 5p": 8, "La 4f": 7, "Sn 5s": 3, "In 5s": 2, "the rest": 10}, "states_at_the_fermi_level_per_eV_per_atom_of_its_element": {"La 5d": 0.57, "La 4f": 0.12, "Au 5d": 0.08, "In 5s": 0.079, "In 5p": 0.28, "Sn 5s": 0.038, "Sn 5p": 0.31}}, "structure": {"cell": {"a": 4.636, "c": 11.303}, "sites": [["La", "2g", 0, 0.5, 0.2355], ["Au", "1a", 0, 0, 0], ["Au", "1b", 0.5, 0.5, 0], ["Au", "2g", 0, 0.5, 0.6356], ["In", "1c", 0.5, 0.5, 0.5], ["Sn", "1d", 0, 0, 0.5], ["Sn", "2g", 0, 0.5, 0.8691]], "relaxed_in": "r²SCAN", "starting_structure": "a calculated one from the Alexandria database"}, "ground_state": {"method": "r²SCAN", "program": "our DFT code", "energy_above_hull_meV_per_atom": 0, "magnetic_order": "none"}, "notes_on_the_results": {"notes": ["Within 1.5 eV of the Fermi level the density of states, per eV and atom and averaged over about 0.1 eV, is highest (4.32) at the upper end of that range. Within 1.5 eV of the Fermi level it is lowest (0.25) at +0.55 eV."]}, "run_times": {"this_property": ["Our DFT code, r²SCAN single point with density of states (10 atoms, 256 k-points, 1,176-point k-mesh for the density of states): 45 s on 16 vCPUs (AMD EPYC)."]}}